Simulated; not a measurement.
{"formula": "BaBiBS4", "space_group": "C2/m", "property": "point defect", "of": {"defect": "Ba vacancy"}, "method": {"name": "r²SCAN supercell at one k-point, searched from several starting structures in PBEsol, corrected for its size, and set against HSE06's band edges", "program": "VASP 6.6.1, with our DFT code for the band edges and the permittivity, and pydefect 0.10.1 for the correction", "known_error": "This sort of defect wasn't checked systematically, but donors' levels deeper than 0.1 eV were 0.4 eV from measured ones on average, and anion vacancies' 0.6 eV; formation energies were 0.5 eV off for Schottky and Frenkel pairs, nearly all in halides, and a like calculation of neutral oxygen vacancies was 0.8 eV off."}, "notes": ["Charges from +4 to −2 were calculated, in a supercell of 56 atoms whose images lie 9.9 Å apart. There, at one mean-value k-point, away from Γ, VASP relaxed 50 defect structures with PBEsol, and then, with r²SCAN, the best at each charge that the defect held. A relaxation stops, often at its first step in the second functional, once it is predicted to gain under 4 meV more in the first or 8 meV in the second, and that gain is counted. One that runs out of steps may have up to 50 meV left. The size correction (after Kumagai and Oba) uses a static permittivity taken as 8 to over 200 by axis. In our DFT code's perturbation theory with r²SCAN a polar vibration is too near zero in frequency to fix the permittivity, and that vibration is taken as real and very soft.", "The band edges are HSE06's, by our DFT code, 2.8 eV apart. Aligned by the mean electrostatic potential, HSE06's valence-band top lies 0.34 eV below r²SCAN's, and its conduction-band bottom 0.11 eV above r²SCAN's, whose gap is 2.34 eV with the supercell's settings. These values leave out spin–orbit coupling, which narrows the ground state's gap by 0.31 eV. Unless it is said below, a deep level stays put while those edges move, so its depth changes by that edge's shift.", "Only the nearest neighbours are listed, so longer bonds may be left out.", "The remaining notes are on the crystal's structure and ground state.", "Without spin–orbit coupling, the gap in r²SCAN of a compound of Pb, Bi or Po can be far wider than the real one, as it is in PbTe and Bi₂Te₃.", "With spin–orbit coupling a gap in r²SCAN is usually too narrow, so it needn't be nearer the real one than the gap without."], "caution": "Some of these results are doubtful; see the notes after them.", "values": {"stable_charges": null, "transition_levels": null, "formation_energy_with_fermi_level_at_valence_band_top_eV": null, "formation_energy_with_fermi_level_in_mid_gap_eV": null}, "structure": {"cell": {"a": 15.173, "b": 6.269, "c": 7.676, "beta": 101.29}, "sites": [["Ba", "4i", 0.1805, 0, 0.1905], ["Bi", "4i", 0.4515, 0, 0.2419], ["B", "4i", 0.1041, 0, 0.656], ["S", "4i", 0.0348, 0, 0.82], ["S", "4i", 0.3397, 0, 0.9546], ["S", "8j", 0.1395, 0.2477, 0.5708]], "relaxed_in": "r²SCAN", "starting_structure": "a measured one from the Crystallography Open Database"}, "ground_state": {"method": "r²SCAN", "program": "our DFT code", "energy_above_hull_meV_per_atom": 0, "magnetic_order": "none"}, "notes_on_the_results": {"notes": ["The defect's levels aren't settled, since at a charge of +4 and +3 the whole cell rearranged. Started from the same rearrangement, the perfect supercell gains nothing that matters in PBEsol, so the rearrangement is the defect's own, and reaches too far for this cell.", "The study goes on without counting those runs of the defect, so none of the numbers below is settled. That leaves no calculated state at a charge of +4 and +3, though one there may be stable. It may lie far lower, so any formation energy below may be far too high, and any charge beyond those that were calculated is a guess. As the Fermi level rises through the gap, the defect's charge goes from +2 to 0, then −2. (+2/0) lies 0.92 eV above the valence-band top and 1.86 eV below the conduction-band bottom. It takes more than one electron at once (negative U), and there the charge +1 lies 1.19 eV higher. (0/−2) lies 0.97 eV above the valence-band top and 1.81 eV below the conduction-band bottom. It takes more than one electron at once (negative U), and there the charge −1 lies 0.32 eV higher with its hole self-trapped (and its self-interaction taken out).", "At a charge of −2, its 9 nearest S (at first 3.24 to 3.47 Å away) move by up to 0.6 Å outwards and 0.1 Å inwards. At a charge of 0, one S atom nearby moves 2.5 Å, and then has 1 B at 1.85 Å and 1 S at 2.09 Å. At a charge of +2, one S atom nearby moves 2.4 Å, and then has 2 S at 2.04 to 2.07 Å, while one other S atom moves 1.8 Å towards the site.", "Formation energy, not settled: 0.43 eV with the Fermi level in mid-gap (−0.58 eV at the valence-band top and −2.36 eV at the conduction-band bottom), under the conditions of growth that favour the defect most, with a chemical potential, counted from the element at 0 K, of −5.29 eV for Ba, in equilibrium with solid BaB₂S₄ from the Materials Project, solid Bi₂S₃ from the Materials Project and solid BaB₂S₆ (structure by analogy). Under the conditions that favour it least, it costs 0.93 eV more. Where the energy is below zero, the defect would form until it had moved the Fermi level.", "At a charge of −1 the defect can capture an electron from the conduction-band bottom, which frees 2.13 eV. Its luminescence isn't settled, since its levels aren't, so these numbers are only for information. The atoms then move, by 13.2 amu^½ Å in mass-weighted distance, and give 0.80 eV to phonons, so the emission peaks at 1.33 eV. Of that relaxation, 0.24 eV is the correction for the cell's size, mostly for the ions' polarisation beyond it. The motion and its forces are only those within the cell. By the forces that set off that motion, the phonons' mean energy is 35 meV, and so the Huang–Rhys factor is 23. That makes the band 0.39 eV wide at half its height in the cold, and 0.51 eV at 300 K. The two states' parabolas cross 0.56 eV up, which is the classical barrier to capture without light. Any error in HSE06's gap passes into these energies. This capture is at the level (−1/−2), 0.65 eV above the valence-band top and 2.13 eV below the conduction-band bottom. That isn't among the levels above, since the state at a charge of −1 misses being stable by 0.32 eV where it comes nearest. In that state the hole traps itself. It is shared by two S, which close from 3.13 to 3.01 Å and hold 29% and 27% of its orbital.", "At a charge of +4, +2 and 0 at least one starting structure didn't settle, or rearranged the whole cell, and is left out. At a charge of 0 or above, the vacancy's holes can bond the anions around it in many ways. So further starting structures brought those anions together, or moved one towards the empty site. The most promising new structures, if any, were also relaxed in r²SCAN, and count where it finds them clearly lower. A still lower one isn't ruled out.", "These further numbers aren't settled. States at a charge of +4 and +3 aren't counted, since the whole cell rearranged. If they are counted, then by r²SCAN's own states, at +4, +3, +2, +1, 0, −1 and −2, without the trapped one, (+4/−2) lies 1.13 eV above the valence-band top, and the uncounted state at a charge of +3 misses being stable by 0.94 eV."]}, "run_times": {"this_property": ["Our DFT code, r²SCAN single point (14 atoms, 30 k-points): 9 s on 4 vCPUs (AMD EPYC).", "Our DFT code, HSE06 single point with band energies (14 atoms, 30 k-points, bands at 5 k-points): 3.0 min on 16 vCPUs (AMD EPYC).", "Our DFT code, r²SCAN single point with band energies (14 atoms, 64 k-points, bands at 4 k-points): 15 s on 4 vCPUs (AMD EPYC).", "Our DFT code, r²SCAN DFPT Γ-point phonons, permittivity and Born charges with their ground state (14 atoms, 48 k-points, further k-points of its own for the field's response): 59 s on 16 vCPUs (AMD EPYC).", "Our DFT code, r²SCAN DFPT Γ-point phonons with their ground state (14 atoms, 192 k-points): 82 s on 16 vCPUs (AMD EPYC).", "pydefect, finite-size charge corrections, 41 runs: 3 to 34 s each on 4 vCPUs, summing to 4.5 min.", "Its runs, timed or not, include those on the perfect crystal, and any on an element, but not those behind its hull of competing phases."]}}